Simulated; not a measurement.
{"formula": "K2HgGeBr6", "space_group": "R3", "property": "spin–orbit splittings at the band edges", "method": {"name": "r²SCAN with spin–orbit coupling", "program": "dft", "known_error": "In our tests on 11 semiconductors with no atom heavier than tellurium, r²SCAN's split-off energies were typically 5% under the measured ones (in Carrier and Wei, arXiv:cond-mat/0403409), while its gaps are usually too narrow, and its spin splittings have had only one test against measurement (Sakano et al., arXiv:1205.3005)."}, "notes": ["The bands, and so the gap, were made self-consistent with spin–orbit coupling, with no atom moved.", "Coordinates of k are in the reciprocal axes of the conventional cell."], "caution": "The crystal's structure or ground state is in some doubt; see the notes after the results.", "values": {"r²SCAN_gap_without_the_coupling_eV": 0.87, "r²SCAN_gap_with_the_coupling_eV": 0.85, "valence_top_at": "zone-boundary point k = (0, 0.5, 1)", "conduction_bottom_at": "zone-boundary point k = (0.5, 0, 0.5)", "valence_spin_splitting_meV": 0, "valence_spin_splitting_coefficient_α_eV_Å": "under 0.05", "conduction_spin_splitting_meV": 0, "conduction_spin_splitting_coefficient_α_eV_Å": "under 0.05"}, "structure": {"cell": {"a": 7.717, "c": 18.475}, "sites": [["K", "3a", 0, 0, 0], ["K", "3a", 0, 0, 0.4993], ["Hg", "3a", 0, 0, 0.265], ["Ge", "3a", 0, 0, 0.7656], ["Br", "9b", 0.0073, 0.4226, 0.5198], ["Br", "9b", 0.0878, 0.7542, 0.3538]], "relaxed_in": "r²SCAN+rVV10", "starting_structure": "a calculated one from the Alexandria database"}, "ground_state": {"method": "r²SCAN+rVV10", "program": "dft", "energy_above_hull_meV_per_atom": 48, "magnetic_order": "none"}, "notes_on_the_results": {"notes": ["Without the coupling, neither edge is a threefold level that lies clear of the other bands, so no split-off energy is given.", "Spins at the valence edge: the band's two branches lie within 1 meV of each other. Near the zone-boundary point k = (0, 0.5, 1) they have no splitting that is linear in k, or one with a coefficient under 0.05 eV Å. The fit gives about 0.029, which is too small to be resolved here.", "Spins at the conduction edge: the band's two branches lie within 1 meV of each other. Near the zone-boundary point k = (0.5, 0, 0.5) they have no splitting that is linear in k, or one with a coefficient under 0.05 eV Å. The fit gives about 0.039, which is too small to be resolved here.", "The remaining notes are on the crystal's structure and ground state.", "The crystal's relaxation moved far from the starting structure.", "At its size, the gap in r²SCAN+rVV10 is typically 20 to 40% too narrow, by our tests, and can be under half the real one."]}, "run_times": {"this_property": ["r²SCAN single point, 2 runs (10 atoms): 8 s (3×3×3 k-mesh) and 29 s (5×5×5 k-mesh) on 4 vCPUs (Intel Xeon).", "r²SCAN single point with band energies, 4 runs (10 atoms, 3×3×3 k-mesh): from 18 s (bands at 30 k-points) to 46 s (bands at 60 k-points) on 4 vCPUs (Intel Xeon), summing to 2.0 min.", "r²SCAN+SOC single point with band energies (10 atoms, 3×3×3 k-mesh, with a search for the band edges over many further k-points): 34 s on 16 vCPUs (Intel Xeon).", "Together these used 20 vCPU-minutes."]}}